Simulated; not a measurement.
{"formula": "Sr2Ca2Ni3C5", "space_group": "C2/m", "property": "relaxed structure and formation energy", "method": {"name": "r²SCAN", "program": "dft", "known_error": "On alloys and other crystals with few anions or none in our tests, it missed measured formation enthalpies by 0.05 eV per atom and volumes by 1.5% on average. Its competing phases and elements may have used any of our builds. Put on one zero, their energies agreed within 0.13 meV per atom in nine of ten, but about one magnetic run in fifty ended in another state."}, "notes": ["A learned potential took the relaxation's first steps, and DFT finished it. No distortion of lower symmetry was looked for, except any that an order of spins or orbitals brings, so the crystal may be unstable against one.", "The hull is built from a list of measured and predicted phases of these elements, in the same method. Most of those were relaxed by a learned potential and then loosely by DFT, which in a few left the potential's cell as it was.", "In our tests the cohesive energies of 22 transition metals missed by 0.4 eV per atom on average, and a compound carries its elements' errors in proportion.", "The states at the Fermi level are averaged over about 0.1 eV.", "A label such as Ni1 counts that element's sites, in the structure's order."], "values": {"formation_energy_eV_per_atom": -0.204, "energy_above_hull_meV_per_atom": 32, "cohesive_energy_eV_per_atom": 5.19, "band_gap_eV": 0.0, "states_at_fermi_level_per_eV_per_atom": 0.19, "unenhanced_sommerfeld_coefficient_mJ_per_K2_per_mol_of_atoms": 0.44, "density_g_per_cm3": 4.13, "volume_Å3_per_atom": 16.49, "magnetic_order": "none", "dimensions_of_bonding": 3, "is_polar": false, "nearest_neighbours_Å": {"C–C": 1.29, "Ni–C": 1.81, "Ca–C": 2.6, "Sr–C": 2.7}, "neighbours": {"Sr": "5 C (2 at 2.70, 1 at 2.73 and 2 at 2.86 Å)", "Ca": "5 C (1 at 2.60, 2 at 2.69 and 2 at 2.79 Å) [2 more C at 3.40 Å]", "Ni1": "2 C at 1.90 Å (180° apart) and 4 Ni at 2.63 Å", "Ni2": "2 C at 1.81 and 1.82 Å (169° apart) and 2 Ni at 2.63 Å", "C1": "4 Ni (2 at 1.82 and 2 at 1.90 Å) and 2 Sr at 2.73 Å", "C2": "1 C at 1.29 Å, 3 Ca (1 at 2.60 and 2 at 2.69 Å) and 2 Sr at 2.86 Å", "C3": "1 C at 1.29 Å, 1 Ni at 1.81 Å (C–C–Ni 163°), 2 Sr at 2.70 Å and 2 Ca at 2.79 Å"}, "shortest_distances_of_other_pairs_Å": {"Ca–Ni": 2.97, "Sr–Ni": 3.1, "Ca–Ca": 3.47, "Sr–Ca": 3.78, "Sr–Sr": 3.8}, "lowest_mixture_of_other_formulas": [{"formula": "Ca4Ni3C5", "space_group": "C2/m", "share_of_atoms": 0.5, "formation_energy_eV_per_atom": -0.264, "structure_is_from": "the Materials Project"}, {"formula": "Sr4Ni3C5", "space_group": "C2/m", "share_of_atoms": 0.5, "formation_energy_eV_per_atom": -0.186, "structure_is_by_analogy": true}], "energy_above_that_mixture_meV_per_atom": 21}, "structure": {"cell": {"a": 11.134, "b": 3.81, "c": 9.886, "beta": 109.33}, "sites": [["Sr", "4i", 0.2497, 0, 0.8338], ["Ca", "4i", 0.1041, 0, 0.4025], ["Ni", "2a", 0, 0, 0], ["Ni", "4i", 0.4713, 0, 0.1706], ["C", "2b", 0, 0.5, 0], ["C", "4i", 0.3352, 0, 0.3945], ["C", "4i", 0.41, 0, 0.3184]], "relaxed_in": "r²SCAN", "before_relaxation": {"source": "a calculated one from the Open Quantum Materials Database", "space_group": "C2/m", "cell": {"a": 11.282, "b": 3.83, "c": 9.848, "beta": 110.16}, "sites": [["Sr", "4i", 0.2526, 0, 0.8333], ["Ca", "4i", 0.1043, 0, 0.4022], ["Ni", "2a", 0, 0, 0], ["Ni", "4i", 0.4682, 0, 0.1712], ["C", "2b", 0, 0.5, 0], ["C", "4i", 0.3322, 0, 0.3963], ["C", "4i", 0.4072, 0, 0.321]]}}, "notes_on_the_results": {"notes": ["Through its 5 C, Sr shares edges with 2 Sr and 2 Ca, and corners with 1 Sr (Sr–C–Sr 180°) and 6 Ca. Through its 5 C, Ca shares edges with 2 Sr and 4 Ca, and corners with 6 Sr. That count leaves out Ni.", "The formation energy is relative to fcc Sr (ferromagnetic in r²SCAN, unlike the real metal; the moments lower that metal by about 8 meV per Sr atom), fcc Ca, ferromagnetic fcc Ni and graphite.", "The crystal lies 32 meV per atom above another structure of this formula, one from our own calculations in space group C2/m too but with its atoms arranged differently. That structure has a formation energy of −0.236 eV per atom and 16.7 Å³ per atom, and is listed with 12 atoms in its primitive cell. On its own mesh of k-points, that structure's gap is zero in r²SCAN.", "No lower state came from starting with parallel or opposed spins.", "It has no gap, as the valence and conduction bands overlap, by at least 0.38 eV."]}, "run_times": {"relaxation_and_ground_state": ["The learned potential PET-OMat, first guess at the structure, which DFT may not use (12 atoms): 7 s on 4 vCPUs (AMD EPYC).", "r²SCAN single point, 4 runs (12 atoms): from 17 s (180 k-points, light settings) to 22 s (48 k-points, spin-polarised) on 4 vCPUs (Intel Xeon), summing to 81 s.", "r²SCAN single point, 7 runs: from 8 s to 19 s (both of those: 12 atoms, 180 k-points, spin-polarised, light settings) on 16 vCPUs, summing to 98 s.", "r²SCAN relaxation (12 atoms, 200 k-points, 6 steps): 11 s on 16 vCPUs (AMD EPYC).", "r²SCAN single point with band energies, 3 runs (12 atoms, 240 k-points): from 5 s (bands at 21 k-points) to 36 s (bands at 1,051 k-points) on 16 vCPUs, summing to 67 s.", "Together these used 53 vCPU-minutes."]}}